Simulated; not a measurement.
{"formula": "Hf2Si", "space_group": "I4/mcm", "property": "relaxed structure and formation energy", "method": {"name": "r²SCAN", "program": "dft", "known_error": "On alloys and other crystals with few anions or none in our tests, it missed measured formation enthalpies by 0.05 eV per atom and volumes by 1.5% on average."}, "notes": ["A learned potential took the relaxation's first steps, and DFT finished it. No distortion of lower symmetry was looked for, except any that an order of spins or orbitals brings, so the crystal may be unstable against one.", "The values with spin–orbit coupling rest on a further run, with no atom moved. All the others leave it out.", "The hull is built from a list of measured and predicted phases of these elements, in the same method. Most of those were relaxed by a learned potential and then loosely by DFT, which in a few left the potential's cell as it was.", "In our tests the cohesive energies of 22 transition metals missed by 0.4 eV per atom on average, and a compound carries its elements' errors in proportion.", "The states at the Fermi level are averaged over about 0.1 eV.", "The formation energy is relative to hcp Hf and diamond Si.", "Our list of phases has no other structure of this formula, so none was compared."], "structure": {"cell": {"a": 6.556, "c": 5.171}, "sites": [["Hf", "8h", 0.1568, 0.6568, 0], ["Si", "4a", 0, 0, 0.25]], "relaxed_in": "r²SCAN", "before_relaxation": {"source": "a calculated one from the Materials Project", "space_group": "I4/mcm", "cell": {"a": 6.551, "c": 5.166}, "sites": [["Hf", "8h", 0.1565, 0.6565, 0], ["Si", "4a", 0, 0, 0.25]]}}, "values": {"formation_energy_eV_per_atom": -0.789, "energy_above_hull_meV_per_atom": 0, "cohesive_energy_eV_per_atom": 6.59, "band_gap_eV": 0.0, "states_at_fermi_level_per_eV_per_atom": 0.38, "unenhanced_sommerfeld_coefficient_mJ_per_K2_per_mol_of_atoms": 0.9, "density_g_per_cm3": 11.51, "volume_Å3_per_atom": 18.53, "magnetic_order": "none", "formation_energy_with_spin_orbit_eV_per_atom": -0.791, "band_gap_with_spin_orbit_eV": 0.0, "states_at_fermi_level_with_spin_orbit_per_eV_per_atom": 0.38, "dimensions_of_bonding": 3, "is_polar": false, "nearest_neighbours_Å": {"Si–Si": 2.59, "Hf–Si": 2.79}, "neighbours": {"Hf": "4 Si at 2.79 Å and 11 Hf at 2.91 to 3.50 Å", "Si": "2 Si at 2.59 Å and 8 Hf at 2.79 Å"}, "lowest_mixture_of_other_formulas": [{"formula": "Hf3Si2", "space_group": "P4/mbm", "share_of_atoms": 0.556, "formation_energy_eV_per_atom": -0.843, "structure_is_from": "the Materials Project"}, {"formula": "Hf3Si", "space_group": "P4_2/n", "share_of_atoms": 0.444, "formation_energy_eV_per_atom": -0.553, "structure_is_by_analogy": true}], "energy_above_that_mixture_meV_per_atom": -75}, "measured": ["Measured: density 11.685 g/cm³ (X-ray).", "Measured: density 11.7 g/cm³ (C16, X-ray density).", "Measured: formation enthalpy -190 kJ/mol (298 K).", "Measured: formation enthalpy -188.3 kJ/mol."], "notes_on_the_results": {"notes": ["The relaxed crystal is itself among the listed phases, one from the Materials Project, and the Materials Project or the COD lists a sample in its space group.", "No lower state came from starting with parallel spins."]}, "run_times": {"relaxation_and_ground_state": ["r²SCAN single point, 5 runs (6 atoms): from 7 s (7×7×7 k-mesh, light settings) to 34 s (7×7×7 k-mesh, spin-polarised, light settings) on 4 vCPUs (AMD EPYC), summing to 73 s.", "r²SCAN relaxation (6 atoms, 7×7×7 k-mesh, 4 steps): 16 s on 4 vCPUs (AMD EPYC).", "r²SCAN single point with band energies (6 atoms, 8×8×8 k-mesh, bands at 216 k-points): 14 s on 4 vCPUs (AMD EPYC).", "r²SCAN single point with density of states (6 atoms, 6×6×6 k-mesh, 12×12×12 k-mesh for the density of states): 9 s on 4 vCPUs (AMD EPYC).", "r²SCAN+SOC single point with density of states (6 atoms, 6×6×6 k-mesh, 12×12×12 k-mesh for the density of states): 58 s on 16 vCPUs (Intel Xeon).", "Together these used 23 vCPU-minutes."]}}